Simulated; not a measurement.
{"material": "amorphous Zr₀.₉Sc₀.₁O₁.₉₅ on GaN", "family": "amorphous insulators on GaN and silicon carbide", "design": {"channel": "GaN", "host": "Zr", "guest": "Sc", "share": 0.1, "nitrogen": 0}, "what": "one cell of amorphous Zr₀.₉Sc₀.₁O₁.₉₅", "formula": "Sc4Zr31O68", "method": "Quenched from the melt with the learned potential PET-MAD, which also gave the vibrations, and relaxed with its cell in r²SCAN (our DFT code). The gap with vibrations is from one snapshot, so its difference from the gap at rest is noisy. A gap is at Γ. It passes over one filled level for every 20 anions, and up to as many empty ones that are spread over fewer than ten atoms. The optical permittivity is from r²SCAN in VASP.", "check_against_measurements": {"summary": "Barriers for holes were compared with 18 photoemission values from three groups, mostly of simple oxides on GaN. A change of insulator within one group's values was 0.63 eV off, against 1.03 eV for predicting no change, but among the metal oxides alone it was hardly better than predicting no change. Barriers for electrons failed the same check (1.6 eV off, no better than no change), and oxynitrides, the interface's own dipole and the other properties are unchecked.", "properties": {"barrier for holes": {"bar": "missed, with an error in a change of 0.63 eV, where 0.5 was allowed and predicting no change gives 1.03", "least_change_taken_as_resolved": "0.65 eV"}}, "failed": {"barrier for electrons": "an error in a change of 1.63 eV, against a bar of 0.50 and 1.60 for predicting no change"}}, "known_limit": "Against 12 measured cases on GaN and SiC, ten of this method's conduction edges were within about 0.8 eV, as often high as low. MgO's was about 3 eV too low, and that of an oxide of Al and Ti 1.5 eV too high. So a change in the barrier for electrons between insulators was no better than predicting none.", "caveats": ["By our own rule, a cell is partly crystallised if its cations' strongest Bragg peak is over half a perfect crystal's. Glassy ones have 0.15 to 0.4 of it, and some lie between.", "The hybrid's gaps of these glasses can miss those of real films by about 2 eV either way. Silica's is 9.9 eV against a measured 8.9 (Afanas'ev and Stesmans, 2000), and MgO's barriers on GaN are 2.3 eV for holes and 0.1 for electrons, against a measured 1.2 and 2.8 (Supardan and colleagues, 2019)."], "quench_ps": 14.4, "partly_crystallised": false, "density_g_cm3": 4.878, "optical_permittivity_zz": 4.35, "gap_ev": {"r2scan": 4.137, "hse06": 5.21, "dielectric_dependent_pbe0": 5.788, "dielectric_dependent_pbe0_with_vibrations": 5.716}, "cations": {"Sc": {"anions_around": 5.75, "median_bond_angstrom": 2.085}, "Zr": {"anions_around": 6.226, "median_bond_angstrom": 2.115}}, "largest_force_left_ev_angstrom": 0.042, "structure_from_learned_potential": {"lattice_angstrom": [[11.187, 0.0, 0.0], [0.0, 11.187, 0.0], [0.0, 0.0, 11.187]], "sites_fractional": [["O", 0.7885, 0.585, 0.518], ["O", 0.5026, 0.5927, 0.1376], ["O", 0.8745, 0.8072, 0.6674], ["Zr", 0.8842, 0.1196, 0.8892], ["O", 0.6486, 0.4071, 0.6696], ["O", 0.1968, 0.6946, 0.6697], ["Zr", 0.5009, 0.2665, 0.3946], ["O", 0.4462, 0.3892, 0.2576], ["O", 0.8651, 0.296, 0.5341], ["Zr", 0.8359, 0.4416, 0.6221], ["O", 0.7892, 0.7086, 0.2519], ["O", 0.5865, 0.6696, 0.3278], ["O", 0.6931, 0.2934, 0.038], ["Sc", 0.4141, 0.145, 0.6376], ["O", 0.9717, 0.9005, 0.242], ["Zr", 0.0897, 0.2591, 0.0355], ["O", 0.4822, 0.2237, 0.1001], ["Zr", 0.2125, 0.7312, 0.8408], ["O", 0.4877, 0.3124, 0.8767], ["Zr", 0.6717, 0.0155, 0.7358], ["Zr", 0.3288, 0.6291, 0.0871], ["O", 0.355, 0.5618, 0.4916], ["Zr", 0.6389, 0.1113, 0.1211], ["O", 0.011, 0.681, 0.8405], ["O", 0.0461, 0.1375, 0.3697], ["Zr", 0.739, 0.5591, 0.342], ["O", 0.3317, 0.1989, 0.3411], ["O", 0.75, 0.0542, 0.5809], ["O", 0.9011, 0.4848, 0.2804], ["O", 0.2243, 0.5759, 0.9283], ["Zr", 0.2083, 0.0852, 0.4295], ["O", 0.1291, 0.4492, 0.423], ["Zr", 0.465, 0.4812, 0.6183], ["O", 0.6296, 0.5043, 0.9418], ["Zr", 0.4271, 0.8756, 0.9865], ["O", 0.5794, 0.7698, 0.9769], ["O", 0.2711, 0.241, 0.0038], ["Zr", 0.5664, 0.6572, 0.8306], ["Sc", 0.096, 0.8261, 0.3565], ["O", 0.7996, 0.9588, 0.8582], ["Sc", 0.3225, 0.2874, 0.1738], ["Zr", 0.6635, 0.3524, 0.8378], ["Zr", 0.1692, 0.5386, 0.5707], ["Zr", 0.1518, 0.0938, 0.7244], ["O", 0.2926, 0.2044, 0.7733], ["Zr", 0.1392, 0.9633, 0.0045], ["O", 0.7325, 0.1821, 0.8152], ["O", 0.1596, 0.3741, 0.1643], ["Zr", 0.9302, 0.13, 0.5305], ["Zr", 0.6642, 0.0131, 0.4099], ["Zr", 0.9946, 0.4956, 0.8625], ["Zr", 0.0471, 0.8086, 0.6274], ["O", 0.6719, 0.8479, 0.4696], ["O", 0.2755, 0.4453, 0.6831], ["O", 0.2786, 0.5838, 0.2465], ["O", 0.0677, 0.6812, 0.2267], ["O", 0.4393, 0.3059, 0.561], ["O", 0.9227, 0.2867, 0.9619], ["O", 0.6228, 0.8442, 0.7311], ["O", 0.9508, 0.2669, 0.1825], ["O", 0.0746, 0.6979, 0.4838], ["O", 0.9423, 0.5197, 0.0387], ["O", 0.6876, 0.4534, 0.2011], ["O", 0.3686, 0.4481, 0.0382], ["O", 0.1231, 0.3725, 0.8836], ["O", 0.0107, 0.499, 0.6651], ["Zr", 0.4474, 0.5579, 0.3351], ["O", 0.2353, 0.7999, 0.0217], ["O", 0.8387, 0.4244, 0.803], ["O", 0.6267, 0.1754, 0.2929], ["O", 0.4305, 0.7996, 0.1461], ["O", 0.3934, 0.7563, 0.8488], ["O", 0.9878, 0.863, 0.9967], ["O", 0.5727, 0.4526, 0.4311], ["O", 0.0503, 0.9419, 0.5132], ["O", 0.13, 0.9014, 0.7799], ["O", 0.8316, 0.0719, 0.3721], ["O", 0.5607, 0.6391, 0.6368], ["O", 0.7864, 0.7457, 0.031], ["O", 0.0754, 0.1088, 0.9071], ["O", 0.819, 0.0832, 0.0804], ["Zr", 0.6239, 0.763, 0.1597], ["Zr", 0.3084, 0.3982, 0.8629], ["O", 0.107, 0.0885, 0.1304], ["O", 0.2803, 0.0368, 0.5955], ["O", 0.5392, 0.0222, 0.9992], ["O", 0.5094, 0.0811, 0.7673], ["Zr", 0.8413, 0.3885, 0.1142], ["O", 0.6408, 0.9402, 0.2205], ["Zr", 0.547, 0.4123, 0.0813], ["Zr", 0.084, 0.5018, 0.2681], ["Zr", 0.9294, 0.7578, 0.1417], ["Sc", 0.4167, 0.1502, 0.9263], ["O", 0.9557, 0.1007, 0.7171], ["O", 0.1081, 0.1798, 0.5748], ["O", 0.5226, 0.0997, 0.4874], ["O", 0.4455, 0.523, 0.7977], ["Zr", 0.9419, 0.0867, 0.23], ["O", 0.2267, 0.9357, 0.3409], ["O", 0.7476, 0.6572, 0.7886], ["Zr", 0.7074, 0.7412, 0.6033], ["Zr", 0.8533, 0.7832, 0.8646], ["O", 0.3037, 0.005, 0.9371]]}, "structure_after_r2scan": {"lattice_angstrom": [[11.187, -0.032, 0.313], [-0.032, 11.04, -0.064], [0.313, -0.064, 11.298]], "sites_fractional": [["O", 0.7965, 0.587, 0.5145], ["O", 0.5004, 0.5955, 0.143], ["O", 0.8867, 0.8071, 0.6724], ["Zr", 0.8794, 0.1278, 0.8915], ["O", 0.6551, 0.4085, 0.6653], ["O", 0.203, 0.7001, 0.669], ["Zr", 0.4958, 0.2629, 0.3912], ["O", 0.4447, 0.3893, 0.2609], ["O", 0.8705, 0.2977, 0.5321], ["Zr", 0.8428, 0.4456, 0.6201], ["O", 0.7832, 0.7061, 0.2468], ["O", 0.579, 0.6769, 0.3285], ["O", 0.6946, 0.2963, 0.04], ["Sc", 0.4144, 0.1394, 0.6378], ["O", 0.9652, 0.892, 0.2401], ["Zr", 0.0901, 0.2589, 0.0364], ["O", 0.4808, 0.2239, 0.0981], ["Zr", 0.2176, 0.7225, 0.8415], ["O", 0.4845, 0.3081, 0.8681], ["Zr", 0.6741, 0.0167, 0.7428], ["Zr", 0.3262, 0.6301, 0.0936], ["O", 0.3571, 0.564, 0.497], ["Zr", 0.638, 0.1118, 0.119], ["O", 0.0158, 0.6731, 0.8459], ["O", 0.0458, 0.1301, 0.3634], ["Zr", 0.7297, 0.5616, 0.3471], ["O", 0.33, 0.1976, 0.3392], ["O", 0.7469, 0.0532, 0.5844], ["O", 0.896, 0.4826, 0.2849], ["O", 0.2383, 0.5746, 0.9342], ["Zr", 0.2058, 0.0811, 0.4273], ["O", 0.1278, 0.4479, 0.4326], ["Zr", 0.4718, 0.4838, 0.6147], ["O", 0.6246, 0.5051, 0.9409], ["Zr", 0.4246, 0.874, 0.985], ["O", 0.5755, 0.765, 0.9765], ["O", 0.2723, 0.2435, 0.0042], ["Zr", 0.57, 0.6598, 0.827], ["Sc", 0.0884, 0.823, 0.3515], ["O", 0.8049, 0.96, 0.8594], ["Sc", 0.3203, 0.2921, 0.1732], ["Zr", 0.659, 0.3569, 0.8325], ["Zr", 0.1765, 0.538, 0.5758], ["Zr", 0.1458, 0.1047, 0.7181], ["O", 0.288, 0.2061, 0.7686], ["Zr", 0.1342, 0.9609, 0.9865], ["O", 0.7254, 0.1822, 0.825], ["O", 0.1547, 0.3744, 0.169], ["Zr", 0.9282, 0.1281, 0.5284], ["Zr", 0.6631, 0.0065, 0.4063], ["Zr", 0.987, 0.4852, 0.8647], ["Zr", 0.0596, 0.8144, 0.6281], ["O", 0.6904, 0.8428, 0.4679], ["O", 0.2794, 0.45, 0.6882], ["O", 0.2755, 0.5814, 0.2546], ["O", 0.0662, 0.6756, 0.2273], ["O", 0.4458, 0.3036, 0.5623], ["O", 0.926, 0.3024, 0.9637], ["O", 0.6296, 0.8416, 0.7364], ["O", 0.9472, 0.2629, 0.1799], ["O", 0.0823, 0.6997, 0.4863], ["O", 0.931, 0.5336, 0.042], ["O", 0.6848, 0.4606, 0.2024], ["O", 0.3721, 0.4465, 0.0444], ["O", 0.1263, 0.3771, 0.8887], ["O", 0.0149, 0.4974, 0.6717], ["Zr", 0.4423, 0.5617, 0.3356], ["O", 0.2313, 0.7992, 0.0159], ["O", 0.8369, 0.4155, 0.7986], ["O", 0.6267, 0.1777, 0.2886], ["O", 0.4179, 0.7982, 0.1429], ["O", 0.397, 0.761, 0.8421], ["O", 0.9844, 0.8555, 0.9976], ["O", 0.5719, 0.4589, 0.4286], ["O", 0.0489, 0.9472, 0.5136], ["O", 0.1307, 0.9062, 0.7868], ["O", 0.8271, 0.0759, 0.3731], ["O", 0.572, 0.6405, 0.6338], ["O", 0.7806, 0.7472, 0.0322], ["O", 0.0693, 0.1161, 0.903], ["O", 0.8194, 0.0845, 0.0786], ["Zr", 0.6219, 0.7603, 0.1566], ["Zr", 0.3131, 0.3985, 0.8646], ["O", 0.1022, 0.0838, 0.1192], ["O", 0.2752, 0.037, 0.5915], ["O", 0.5423, 0.0201, 0.9968], ["O", 0.5066, 0.0754, 0.7649], ["Zr", 0.8404, 0.3911, 0.1198], ["O", 0.636, 0.9389, 0.2222], ["Zr", 0.5498, 0.4154, 0.0861], ["Zr", 0.0806, 0.499, 0.2816], ["Zr", 0.9278, 0.7422, 0.1369], ["Sc", 0.4213, 0.1485, 0.9292], ["O", 0.9508, 0.1096, 0.7173], ["O", 0.1056, 0.1847, 0.5676], ["O", 0.5176, 0.0929, 0.4804], ["O", 0.4533, 0.5207, 0.7944], ["Zr", 0.9416, 0.0808, 0.2283], ["O", 0.2235, 0.9298, 0.3367], ["O", 0.754, 0.6539, 0.7875], ["Zr", 0.7226, 0.7443, 0.6048], ["Zr", 0.8584, 0.7821, 0.8674], ["O", 0.3066, 0.0068, 0.9406]]}, "run_times": ["r²SCAN and HSE06 on the channel's crystal in our DFT code (4 atoms): 11 s on 16 vCPUs (Intel Xeon).", "melt, quench and vibrations of the glass with PET-MAD, 6 runs (103 atoms): 1,187 to 2,094 s each on 4 vCPUs (AMD EPYC, Intel Xeon).", "r²SCAN relaxation of the glass in our DFT code, 6 runs (103 atoms): 127 to 1,680 s each on 16 vCPUs (AMD EPYC, Intel Xeon).", "levels of the glass in our DFT code, once with HSE06 and twice with dielectric-dependent PBE0, 6 runs (103 atoms): 206 to 635 s each on 16 vCPUs (AMD EPYC, Intel Xeon).", "melt and quench of the insulator on the channel with PET-MAD, 10 runs (283 atoms): 643 to 2,051 s each on 16 vCPUs (AMD EPYC, Intel Xeon).", "r²SCAN relaxation of the stack in our DFT code, 10 runs (373 atoms): 354 to 1,559 s each on 16 vCPUs (AMD EPYC, Intel Xeon)."]}